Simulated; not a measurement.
{"series": "A radical breaks one of a surface atom's bonds (the etchant: F; the surface: Si(100)-(2×1), with one F on each dimer atom; the site: 1; the atom's end groups: F; the atom's bonds to the solid: 3; the atom that the radical attacks: the reacting one; the reacting element: C; the kind of bond: one to the solid)", "what_changes": "the bond", "about": "These values are gathered from the members' own records, and the series may have further members that aren't given here. A pair of members is compared in the methods that have both. The methods disagree on it if two put it in opposite orders, each by more than any stated margin, and it's otherwise too close to tell if one is within that margin. Signs are counted likewise. A percentage is null where the mean size is within the margin. Agreement between methods doesn't show that they're right.", "quantities": [{"quantity": "the reaction energy, in eV", "methods_and_checks": ["Plane-wave PAW DFT on slabs in the DFT code, with no zero-point terms. A learned potential proposed the structures, r²SCAN+rVV10 converged them, and any other method is a single point on those. For five abstractions of H from silanes and germane by H or Br atoms in the gas, whose measured activation energies are 0.03 to 0.22 eV, r²SCAN+rVV10 and HSE06-D3(BJ) gave no barrier, and CCSD(T) on r²SCAN+rVV10's paths was 67% too low, so all missed our mark. The highest step of one atom's removal didn't predict the measured activation energies of eight whole etches of Si and SiO₂, and missed our mark. Three of those, all by halogens or their atoms, had a stage for which no path to a stable product was found, and the other five were off by 0.8 eV on average (about 80%). RPBE has no dispersion term, so can put a state that dispersion binds, as it does a large adsorbed molecule, far too high. The methods' agreement is therefore also counted without it."], "members": [{"member": "to *Si (a back bond)", "note": "Its own record lists a doubt. A search for the etchant's first reaction there has a record of its own.", "r²SCAN+rVV10": -2.16, "HSE06-D3(BJ)": -1.99, "rev-vdW-DF2": -2.28, "RPBE": -1.78}, {"member": "to *SiF (a dimer bond)", "note": "Its own record lists a doubt. It's to the lowest product found.", "r²SCAN+rVV10": -2.64, "HSE06-D3(BJ)": -2.46, "rev-vdW-DF2": -2.79, "RPBE": -2.22}], "agreement": {"margin": 0.03, "all methods but RPBE": {"on_each_member's_sign": {"agree": 2, "disagree": 0}, "on_each_pair's_order": {"agree": 1, "disagree": 0}}, "all methods": {"on_each_member's_sign": {"agree": 2, "disagree": 0}, "on_each_pair's_order": {"agree": 1, "disagree": 0}}, "HSE06-D3(BJ) against r²SCAN+rVV10": {"on_each_member's_sign": {"agree": 2, "disagree": 0}, "on_each_pair's_order": {"agree": 1, "disagree": 0}, "mean_difference": 0.175, "mean_absolute_difference_as_percent_of_the_mean_size": 7.3, "mean_absolute_difference_in_changes_between_members_as_percent_of_their_mean_size": 2.1}, "rev-vdW-DF2 against r²SCAN+rVV10": {"on_each_member's_sign": {"agree": 2, "disagree": 0}, "on_each_pair's_order": {"agree": 1, "disagree": 0}, "mean_difference": -0.135, "mean_absolute_difference_as_percent_of_the_mean_size": 5.6, "mean_absolute_difference_in_changes_between_members_as_percent_of_their_mean_size": 6.3}, "RPBE against r²SCAN+rVV10": {"on_each_member's_sign": {"agree": 2, "disagree": 0}, "on_each_pair's_order": {"agree": 1, "disagree": 0}, "mean_difference": 0.4, "mean_absolute_difference_as_percent_of_the_mean_size": 16.7, "mean_absolute_difference_in_changes_between_members_as_percent_of_their_mean_size": 8.3}}}]}